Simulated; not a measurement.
{"material": "amorphous SiO₂/largely crystalline HfO₂ with an oxide layer of 75% Sn and 25% Lu", "family": "dipole layers between amorphous silica and largely crystalline hafnia", "design": {"dopant": "Lu", "codopant": "Sn", "share": 75}, "added_cations_1e14_per_cm2": {"Lu": 1.81, "Sn": 5.44}, "method": "Learned potentials made this structure. NEP89 quenched the two films, and PET-MAD relaxed them, and then, with every mass set to 25 u, melted the middle of the stack at 5000 K, held it at 3200 K for 4.5 ps, cooled it to 1400 K in 9 ps and then to 100 K, and relaxed it. r²SCAN at 500 eV (PAW, Γ point, dipole correction) then relaxed it for up to 12 steps, towards 0.12 eV/Å. Atoms tagged 0 stayed where the potentials put them, and those tagged 2 moved as one body. The undoped stacks' and crystalline oxides' values were calculated beforehand in the DFT code, with the same PAW files. A threshold shift is the vacuum step of a blank, which is the same stack with a layer of HfO₂, less this stack's.", "check_against_measurements": "This method missed its check: for six elements, differences between mean shifts were 0.32 V off, where 0.25 was allowed and predicting no change gives 0.44. That supports a large change's direction, and not its size. The other quantities are unchecked. No measured shift was compared for Lu. No measured shift was compared for Sn.", "limits": "There is no silicon channel, gate metal or fixed charge, and the layer was put at the interface by hand. The potentials have no explicit long-range electrostatics. PET-MAD's energies favour large dipoles more than r²SCAN's do, so it probably exaggerates differences between layers. The slab's free faces can set its gap. The melt's height is fixed by an assumed volume for each oxide, which the added thickness mostly repeats.", "note": "This is one small glass. Its step scatters from glass to glass by 0.6 to 1.2 V, depending on the layer, so only the mean of many is a prediction. A state's shares are as the DFT code divides it among the atoms, and another division would give other shares.", "zero_of_the_shifts": "The blank only adds HfO₂ to HfO₂, which should shift nothing, yet its vacuum step lies 0.26 ± 0.05 V from that of the stack with no layer, for an unknown cause. So the zero of these shifts is unsure by about that much, and those from the blank were mostly more negative than the measured ones. This layer's mean shift is negative from the blank and positive from the stack with no layer, so the calculation doesn't show which way it moves a threshold.", "threshold_shift_of_all_cells_V": {"mean": -0.09, "standard_error": 0.071, "cells": 122, "mean_from_the_stack_with_no_layer": 0.162}, "r2SCAN": {"vacuum_step_hafnia_less_silica_eV": -2.291, "slab_gap_eV": 3.447, "highest_filled_state_shares": {"O": 0.9, "Si": 0.0, "Hf": 0.01, "Sn": 0.01, "Lu": 0.07}, "lowest_empty_state_shares": {"O": 0.62, "Si": 0.03, "Hf": 0.05, "Sn": 0.29, "Lu": 0.01}, "threshold_shift_V": 0.767, "largest_force_left_eV_per_angstrom": 1.049, "dopants": {"Lu": {"effective_coordination_number": 4.57, "oxygen_bond_angstrom": 2.169, "share_of_its_oxygens_on_Si": 0.25, "share_of_its_oxygens_on_Hf": 0.62}, "Sn": {"effective_coordination_number": 5.13, "oxygen_bond_angstrom": 2.02, "share_of_its_oxygens_on_Si": 0.38, "share_of_its_oxygens_on_Hf": 0.5}}, "Si_O_Si_bridges": 43, "oxygens_on_one_Si": 10, "O_O_bonds": 0}, "structure_from_the_learned_potentials": {"cell_angstrom": [10.5, 10.5, 29.0], "elements": "O Si Si O O O Si O O O O Si O Si Si O Si Si O O O Si Si O O O O O O O O O Si O O O Si Si O O O Si O O O O Si O Si O Si O O O O Si O O Si Si O O Si Si O O Si O Si O O O Hf O O Hf O O Hf O O O Hf Hf Hf O O Hf O O Hf O O Hf O O O Hf O O O O O O Hf Hf O O O O O O O O O O O Hf Hf O O O O O O Hf Hf O O Hf O O Hf Hf Hf O O O O Hf O Hf Hf Hf O Sn O O O O Sn O Sn O Sn Lu Lu O O O O O O O Sn Sn O", "tags": "11011110011110101111101110110111100101000000001100000110011111001001000012212211222112212211122211111112211121121222122111212212221122222111122111111111111111111111111", "positions_angstrom": [[1.377, 2.526, 9.502], [1.633, 8.037, 9.282], [0.545, 3.571, 8.68], [7.196, 5.8, 16.109], [10.477, 4.646, 9.732], [7.456, 2.557, 11.957], [3.559, 4.534, 12.644], [4.433, 6.752, 5.094], [5.133, 9.379, 5.59], [7.836, 9.585, 9.911], [4.854, 5.464, 9.304], [9.992, 6.041, 10.357], [6.376, 7.571, 11.345], [8.955, 9.348, 6.73], [4.875, 10.022, 11.866], [5.259, 4.156, 5.15], [5.125, 7.217, 12.398], [7.46, 8.788, 11.289], [10.332, 10.41, 10.458], [3.69, 1.692, 9.367], [3.76, 3.634, 19.945], [8.358, 6.497, 7.984], [1.216, 10.177, 11.271], [6.138, 1.666, 9.873], [3.117, 3.507, 11.396], [4.256, 7.725, 7.531], [8.648, 6.493, 9.565], [9.834, 5.723, 11.913], [6.817, 6.023, 7.907], [2.345, 5.138, 13.5], [4.232, 8.606, 12.307], [2.766, 9.118, 18.32], [5.008, 0.765, 9.227], [9.848, 2.943, 7.706], [9.446, 10.3, 7.944], [0.993, 9.546, 12.739], [4.066, 5.213, 5.528], [2.634, 2.238, 10.489], [5.896, 3.523, 7.56], [5.955, 1.586, 5.634], [10.474, 4.151, 5.417], [6.244, 3.152, 6.014], [1.408, 8.662, 7.767], [2.59, 8.597, 5.526], [10.284, 9.016, 5.805], [8.441, 7.936, 7.304], [7.384, 2.532, 10.342], [6.589, 9.961, 12.202], [6.064, 0.06, 6.248], [7.864, 3.404, 5.827], [1.165, 8.214, 6.234], [2.559, 4.74, 5.08], [1.379, 4.453, 7.583], [8.637, 1.678, 9.735], [2.071, 1.046, 11.43], [1.242, 4.994, 6.031], [0.971, 6.608, 6.063], [2.634, 6.76, 9.218], [9.555, 6.014, 13.469], [9.067, 0.125, 9.501], [4.819, 10.015, 10.246], [7.132, 4.032, 9.734], [9.262, 3.897, 6.492], [3.867, 6.323, 8.32], [8.82, 8.457, 12.008], [5.434, 0.229, 7.748], [4.122, 8.143, 5.933], [0.389, 7.338, 10.021], [6.134, 4.733, 8.621], [9.126, 5.378, 7.134], [7.634, 10.082, 6.091], [3.843, 5.244, 7.127], [3.748, 2.38, 18.282], [5.56, 7.672, 22.103], [5.559, 10.396, 21.91], [0.368, 2.545, 18.696], [9.06, 7.672, 22.102], [7.312, 5.186, 23.865], [0.284, 7.439, 18.06], [9.125, 1.312, 18.313], [9.062, 10.395, 21.91], [0.309, 2.745, 23.915], [9.06, 3.893, 23.492], [9.076, 5.123, 19.783], [7.316, 2.419, 18.293], [3.809, 5.186, 23.865], [9.058, 2.421, 22.102], [3.908, 7.461, 17.54], [3.809, 7.994, 23.917], [7.309, 2.744, 23.92], [9.114, 10.4, 19.788], [0.296, 6.336, 20.147], [5.5, 6.007, 18.174], [9.061, 9.142, 23.493], [0.31, 7.994, 23.916], [0.311, 10.437, 23.867], [5.451, 7.152, 13.978], [2.115, 5.073, 19.758], [2.912, 8.064, 15.908], [8.053, 6.474, 13.699], [7.204, 6.33, 20.259], [7.43, 3.809, 19.768], [7.604, 9.233, 19.255], [0.309, 5.187, 23.865], [2.06, 3.892, 23.491], [5.434, 4.574, 16.433], [3.836, 6.157, 20.317], [8.811, 6.665, 18.308], [7.31, 10.435, 23.867], [3.801, 0.782, 20.104], [6.243, 1.402, 14.757], [9.062, 5.146, 21.907], [9.471, 3.94, 18.025], [2.061, 10.395, 21.91], [5.56, 5.146, 21.909], [5.56, 2.421, 22.104], [7.328, 1.048, 20.277], [5.56, 3.893, 23.492], [7.309, 6.557, 22.391], [4.529, 3.671, 13.678], [0.376, 1.116, 20.261], [2.168, 6.544, 18.303], [2.06, 2.421, 22.102], [5.147, 8.488, 19.118], [3.81, 2.745, 23.918], [3.81, 1.306, 22.393], [5.453, 4.871, 19.879], [7.31, 7.994, 23.919], [2.059, 5.146, 21.908], [2.06, 9.142, 23.492], [0.082, 7.22, 14.009], [5.646, 1.113, 18.228], [0.309, 6.556, 22.391], [5.561, 9.143, 23.493], [0.308, 1.306, 22.392], [2.059, 7.673, 22.1], [3.81, 10.436, 23.868], [0.192, 9.126, 19.528], [4.246, 2.863, 16.321], [1.965, 10.246, 19.726], [0.298, 3.83, 20.165], [7.309, 1.307, 22.393], [3.809, 6.557, 22.391], [5.678, 10.305, 19.739], [9.795, 4.677, 14.412], [7.03, 7.551, 15.038], [0.18, 5.964, 16.604], [6.031, 8.112, 16.742], [0.244, 8.856, 16.754], [7.452, 3.364, 16.532], [8.98, 4.839, 16.233], [2.016, 3.632, 18.181], [9.757, 9.121, 13.611], [3.856, 5.724, 16.263], [4.313, 1.821, 14.429], [1.864, 6.278, 15.148], [2.017, 9.913, 16.394], [5.488, 3.593, 18.235], [8.249, 9.077, 14.939], [9.296, 0.597, 13.461], [2.896, 0.757, 15.161], [4.404, 5.82, 12.021], [2.095, 9.218, 10.267], [4.511, 0.867, 12.616], [6.921, 7.506, 18.499], [7.451, 1.108, 13.29], [1.912, 1.088, 18.151]]}, "structure_after_r2SCAN": {"cell_angstrom": [10.5, 10.5, 29.0], "elements": "O Si Si O O O Si O O O O Si O Si Si O Si Si O O O Si Si O O O O O O O O O Si O O O Si Si O O O Si O O O O Si O Si O Si O O O O Si O O Si Si O O Si Si O O Si O Si O O O Hf O O Hf O O Hf O O O Hf Hf Hf O O Hf O O Hf O O Hf O O O Hf O O O O O O Hf Hf O O O O O O O O O O O Hf Hf O O O O O O Hf Hf O O Hf O O Hf Hf Hf O O O O Hf O Hf Hf Hf O Sn O O O O Sn O Sn O Sn Lu Lu O O O O O O O Sn Sn O", "tags": "11011110011110101111101110110111100101000000001100000110011111001001000012212211222112212211122211111112211121121222122111212212221122222111122111111111111111111111111", "positions_angstrom": [[1.364, 2.5, 9.477], [1.64, 8.047, 9.287], [0.545, 3.571, 8.68], [6.896, 5.84, 16.068], [10.527, 4.665, 9.717], [7.477, 2.49, 11.967], [3.54, 4.526, 12.445], [4.433, 6.752, 5.094], [5.133, 9.379, 5.59], [7.915, 9.466, 9.942], [4.858, 5.467, 9.295], [9.987, 6.045, 10.301], [6.452, 7.461, 11.288], [8.955, 9.348, 6.73], [4.96, 9.924, 11.768], [5.259, 4.156, 5.15], [5.146, 7.083, 12.225], [7.545, 8.692, 11.324], [10.308, 10.377, 10.499], [3.608, 1.488, 9.347], [3.568, 3.908, 19.432], [8.358, 6.497, 7.984], [1.184, 10.14, 11.33], [6.038, 1.654, 9.922], [3.164, 3.401, 11.308], [4.256, 7.725, 7.531], [8.636, 6.501, 9.555], [9.65, 5.613, 11.79], [6.817, 6.023, 7.907], [2.358, 5.067, 13.364], [4.357, 8.525, 12.334], [2.5, 9.3, 17.858], [4.996, 0.682, 9.229], [9.848, 2.943, 7.706], [9.446, 10.3, 7.944], [0.979, 9.543, 12.807], [4.066, 5.213, 5.528], [2.596, 2.128, 10.445], [5.896, 3.523, 7.56], [5.955, 1.586, 5.634], [10.474, 4.151, 5.417], [6.244, 3.152, 6.014], [1.408, 8.662, 7.767], [2.59, 8.597, 5.526], [10.284, 9.016, 5.805], [8.441, 7.936, 7.304], [7.333, 2.48, 10.346], [6.633, 9.87, 12.173], [6.064, 0.06, 6.248], [7.864, 3.404, 5.827], [1.165, 8.214, 6.234], [2.559, 4.74, 5.08], [1.379, 4.453, 7.583], [8.556, 1.602, 9.714], [1.987, 1.042, 11.455], [1.242, 4.994, 6.031], [0.971, 6.608, 6.063], [2.633, 6.765, 9.22], [9.752, 5.848, 13.349], [9.068, 0.075, 9.51], [4.906, 9.85, 10.155], [7.103, 3.996, 9.753], [9.262, 3.897, 6.492], [3.867, 6.323, 8.32], [8.79, 8.339, 12.204], [5.434, 0.229, 7.748], [4.122, 8.143, 5.933], [0.384, 7.346, 10.026], [6.134, 4.733, 8.621], [9.126, 5.378, 7.134], [7.634, 10.082, 6.091], [3.843, 5.244, 7.127], [3.559, 2.625, 17.827], [5.346, 7.948, 21.592], [5.344, 10.671, 21.398], [0.138, 2.815, 18.152], [8.845, 7.947, 21.59], [7.097, 5.461, 23.353], [0.04, 7.722, 17.505], [8.902, 1.561, 17.784], [8.848, 10.671, 21.399], [0.094, 3.02, 23.403], [8.845, 4.168, 22.98], [8.857, 5.42, 19.266], [7.109, 2.715, 17.744], [3.594, 5.462, 23.353], [8.843, 2.697, 21.59], [3.734, 7.662, 17.231], [3.594, 8.27, 23.405], [7.095, 3.02, 23.408], [8.89, 10.708, 19.267], [0.109, 6.628, 19.624], [5.279, 6.397, 17.943], [8.846, 9.417, 22.982], [0.096, 8.27, 23.404], [0.096, 10.712, 23.355], [5.537, 6.651, 13.755], [1.878, 5.338, 19.236], [2.843, 8.141, 15.496], [8.278, 6.11, 13.998], [7.048, 6.604, 19.811], [7.191, 4.103, 19.258], [7.351, 9.555, 18.804], [0.094, 5.462, 23.353], [1.846, 4.167, 22.98], [5.2, 4.569, 15.622], [3.538, 6.461, 19.794], [8.621, 7.105, 17.958], [7.095, 10.71, 23.355], [3.564, 1.087, 19.591], [6.131, 1.235, 14.584], [8.847, 5.421, 21.396], [9.14, 4.143, 17.55], [1.846, 10.67, 21.398], [5.346, 5.422, 21.397], [5.346, 2.697, 21.592], [7.132, 1.374, 19.768], [5.346, 4.168, 22.98], [7.095, 6.833, 21.879], [4.642, 3.77, 13.493], [0.159, 1.405, 19.742], [1.873, 6.741, 17.685], [1.846, 2.696, 21.59], [4.906, 8.841, 18.706], [3.595, 3.021, 23.406], [3.595, 1.581, 21.881], [5.263, 5.091, 19.363], [7.096, 8.269, 23.407], [1.844, 5.421, 21.397], [1.845, 9.417, 22.981], [0.216, 7.108, 13.715], [5.433, 1.402, 17.746], [0.094, 6.832, 21.879], [5.346, 9.418, 22.982], [0.094, 1.582, 21.88], [1.845, 7.948, 21.588], [3.595, 10.711, 23.356], [-0.058, 9.462, 18.846], [3.999, 2.879, 15.853], [1.744, 10.532, 19.186], [0.069, 4.113, 19.621], [7.094, 1.582, 21.881], [3.595, 6.833, 21.879], [5.476, 10.629, 19.262], [10.07, 4.511, 14.248], [6.912, 7.467, 14.881], [-0.209, 6.195, 16.27], [5.769, 8.312, 16.349], [0.111, 9.024, 15.905], [7.299, 3.399, 15.865], [8.698, 4.961, 15.704], [1.798, 3.887, 17.666], [9.836, 9.016, 13.821], [3.764, 5.782, 16.003], [4.304, 1.804, 14.07], [1.782, 6.211, 15.019], [1.965, 10.04, 15.814], [5.296, 3.89, 17.622], [8.125, 8.917, 14.914], [9.308, 0.498, 13.658], [2.738, 0.893, 14.57], [4.292, 5.807, 11.753], [2.086, 9.203, 10.315], [4.522, 0.831, 12.328], [6.693, 7.803, 18.12], [7.514, 1.016, 13.279], [1.714, 1.322, 17.609]]}, "run_times": ["melt and quench of 2 cells with the learned potential PET-MAD, 64 runs (167 atoms): 2,305 to 6,877 s each on 4 vCPUs (AMD EPYC, Intel Xeon).", "r²SCAN relaxation, 128 runs (167 atoms): 154 to 1,148 s each on 16 vCPUs (AMD EPYC, Intel Xeon).", "HSE06 single point, 4 runs (167 atoms): 559 to 958 s each on 16 vCPUs (AMD EPYC, Intel Xeon)."]}